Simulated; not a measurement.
{"formula": "SnSe2", "space_group": "Fd-3m", "property": "lattice thermal conductivity", "of": {"temperature_K": 300}, "method": {"name": "the phonons' Boltzmann equation with three-phonon, four-phonon and isotope scattering, and wave-like tunnelling between branches, on forces from r²SCAN+rVV10", "program": "The DFT code, phono3py 4.13 and FourPhonon 1.3, with our own scripts for the force constants", "known_error": "In our test of r²SCAN near 300 K on 44 crystals that are bonded in three dimensions, it lay typically 13% above single crystals' measured values and 50% above polycrystals', and one in ten was off by a factor of 2."}, "notes": ["The conductivity is a mean over directions, for the perfect lattice as it is at 0 K, whether or not that survives to this temperature.", "The force constants were fitted to the forces in 48 randomly displaced supercells, with Born charges found by perturbation theory with r²SCAN.", "The strongest bonds set the cubic forces' share, which says little of a loosely held atom.", "The carriers' medians are weighted by the heat that each mode carries, and that of the free path needn't be the product of the other two. These medians follow whichever modes still carry the heat, so more scattering can raise them.", "Branches are counted from the lowest at each wavevector.", "The phonons' mesh has 729 wavevectors, and a listed mode's share of the heat is that of all its equivalent wavevectors together. The modes nearest Γ also stand for the longer waves that the mesh misses, so their shares, and those of the lowest frequencies, depend on the mesh.", "Tunnelling between branches is in the conductivity, and is left out of the shares of the heat and of the medians.", "Wavevectors q are in the reciprocal axes of the conventional cell.", "The values leave out spin–orbit coupling."], "caution": "The crystal's structure or ground state is in some doubt; see the notes after the results.", "structure": {"origin_choice": 2, "cell": {"a": 10.843}, "sites": [["Sn", "16c", 0, 0, 0], ["Se", "32e", 0.2501, 0.2501, 0.2501]], "relaxed_in": "r²SCAN+rVV10", "starting_structure": "a guess, made by putting other elements into another crystal's structure, and relaxing or resizing it with learned potentials"}, "values": {"conductivity_W_per_m_K": 4.0, "isotopically_pure_conductivity_W_per_m_K": 4.1, "conductivity_in_100_nm_grains_W_per_m_K": 2.4, "frequency_below_which_heat_is_carried_in_100_nm_grains_cm-1": {"50%": 45, "90%": 139}, "percent_of_heat_by_the_lowest_three_branches_in_100_nm_grains": 63, "lattice_thermal_diffusivity_mm2_per_s": 2.7, "isochoric_heat_capacity_MJ_per_m3_K": 1.5, "heat_carriers": {"median_free_path_nm": 65, "median_speed_km_per_s": 1.8, "median_lifetime_ps": 33, "percent_of_heat_capacity_that_carries_half_the_heat": 0.9}, "frequency_below_which_heat_is_carried_cm-1": {"50%": 33, "90%": 118}, "percent_of_heat_by_frequency_cm-1": {"0 to 20": 14, "20 to 40": 46, "40 to 60": 23, "60 to 80": 4, "80 to 100": 0, "100 to 120": 2, "120 to 140": 4, "140 to 160": 3, "over 160": 3}, "percent_of_heat_by_branch": {"1": 21, "2": 30, "3": 25, "4": 4, "5": 3, "6": 3, "7 to 36": 13}, "modes_that_carry_the_most_heat": [{"branch": 3, "at": "q = (1/9, 1/9, 1/9)", "equivalent_wavevectors": 8, "frequency_cm-1": 22, "speed_km_per_s": 3.7, "lifetime_ps": 98, "percent_of_heat": 8.9}, {"branch": 3, "at": "q = (2/9, 0, 0)", "equivalent_wavevectors": 6, "frequency_cm-1": 22, "speed_km_per_s": 3.2, "lifetime_ps": 89, "percent_of_heat": 4.3}, {"branch": 2, "at": "q = (1/9, 1/9, 1/9)", "equivalent_wavevectors": 8, "frequency_cm-1": 11, "speed_km_per_s": 1.8, "lifetime_ps": 190, "percent_of_heat": 4.1}, {"branch": 1, "at": "q = (1/9, 1/9, 1/9)", "equivalent_wavevectors": 8, "frequency_cm-1": 11, "speed_km_per_s": 1.8, "lifetime_ps": 190, "percent_of_heat": 4.1}, {"branch": 3, "at": "q = (1/3, 1/9, 1/9)", "equivalent_wavevectors": 24, "frequency_cm-1": 38, "speed_km_per_s": 2.8, "lifetime_ps": 33, "percent_of_heat": 3.7}, {"branch": 1, "at": "q = (1/3, 1/9, 1/9)", "equivalent_wavevectors": 24, "frequency_cm-1": 23, "speed_km_per_s": 2.1, "lifetime_ps": 49, "percent_of_heat": 3.3}, {"branch": 2, "at": "q = (2/9, 2/9, 0)", "equivalent_wavevectors": 12, "frequency_cm-1": 22, "speed_km_per_s": 2.2, "lifetime_ps": 72, "percent_of_heat": 2.9}, {"branch": 3, "at": "q = (2/9, 2/9, 0)", "equivalent_wavevectors": 12, "frequency_cm-1": 33, "speed_km_per_s": 2.9, "lifetime_ps": 42, "percent_of_heat": 2.8}], "heat_capacity_weighted_anharmonic_linewidth_percent_of_frequency": 1.5, "cubic_forces_at_classical_thermal_displacements_percent_of_harmonic": 18, "four_phonon_percent_of_heat_carrying_phonons_scattering": 5, "tunnelling_percent_of_conductivity": 6}, "measured": ["Measured on SnSe2 (P-3m1): thermal conductivity 6.9 W/(m K) (single crystal, in the basal plane, 300 K, laser flash).", "Measured on SnSe2 (P-3m1): thermal conductivity 0.9 W/(m K) (single crystal, along c, 300 K, laser flash)."], "ground_state": {"method": "r²SCAN+rVV10", "program": "dft", "energy_above_hull_meV_per_atom": 6, "magnetic_order": "none"}, "notes_on_the_results": {"notes": ["The conductivity would be 5% higher without four-phonon scattering, and unchanged in the relaxation-time approximation.", "Our own correction for the longest sound waves, which phono3py's mesh samples poorly, gives 12% of the conductivity.", "The grains' walls are taken to scatter every phonon. The conductivity in grains includes 0.21 W/(m K) of tunnelling, which was calculated again with the walls' scattering added to the modes' widths.", "Tunnelling isn't calculated again for the mean values without four-phonon scattering and with one isotope of each element, but is held at 0.23 W/(m K).", "By the fitted force constants, the lowest optical mode at Γ is 49 cm⁻¹, with 58% of its kinetic energy on Sn and 42% on Se; and the lowest mode of the waves that double the cell, at L, is 32 cm⁻¹, moving the atoms mostly across the wavevector, with 53% of its kinetic energy on Se and 47% on Sn. Under 40 cm⁻¹ the fit can be off by tens of cm⁻¹, and can hide a weak instability. A mode can be low because its atoms are heavy, so these shares needn't show which atom is held most loosely.", "A separate calculation of its harmonic spectrum, by frozen waves, found no imaginary mode at its own wavevectors.", "The remaining notes are on the crystal's structure and ground state.", "The crystal lies 6 meV per atom above another structure of this formula, a measured one (COD 1548807) in space group P-3m1.", "At its size, the gap in r²SCAN+rVV10 is typically 20 to 40% too narrow, by our tests, and can be under half the real one."]}, "run_times": {"this_property": ["Drawing of randomly displaced supercells: 1 s on 4 vCPUs (AMD EPYC).", "r²SCAN+rVV10 single point, 52 runs: from 10 s (36 atoms, 9 k-points) to 37 s (60 atoms, 9 k-points) on 16 vCPUs, summing to 21 min.", "r²SCAN DFPT permittivity and Born charges with their ground state (12 atoms, 5×5×5 k-mesh, further k-points of its own for the field's response): 27 s on 16 vCPUs (AMD EPYC).", "phono3py and FourPhonon, phonon Boltzmann transport with three-phonon scattering and randomly sampled four-phonon processes, after a fit of force constants to given forces (12 atoms, 729 three-phonon q-points): 66 s on 16 vCPUs (Intel Xeon).", "Together these used 6.0 vCPU-hours."]}}